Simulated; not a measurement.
{"material": "amorphous SiO₂/largely crystalline HfO₂ with an oxide layer of 75% Ga and 25% Sc", "family": "dipole layers between amorphous silica and largely crystalline hafnia", "design": {"dopant": "Sc", "codopant": "Ga", "share": 75}, "added_cations_1e14_per_cm2": {"Ga": 5.44, "Sc": 1.81}, "method": "Learned potentials made this structure. NEP89 quenched the two films, and PET-MAD relaxed them, and then, with every mass set to 25 u, melted the middle of the stack at 5000 K, held it at 3200 K for 4.5 ps, cooled it to 1400 K in 9 ps and then to 100 K, and relaxed it. r²SCAN at 500 eV (PAW, Γ point, dipole correction) then relaxed it for up to 12 steps, towards 0.12 eV/Å. Atoms tagged 0 stayed where the potentials put them, and those tagged 2 moved as one body. The undoped stacks' and crystalline oxides' values were calculated beforehand in the DFT code, with the same PAW files. A threshold shift is the vacuum step of a blank, which is the same stack with a layer of HfO₂, less this stack's.", "check_against_measurements": "This method missed its check: for six elements, differences between mean shifts were 0.32 V off, where 0.25 was allowed and predicting no change gives 0.44. That supports a large change's direction, and not its size. The other quantities are unchecked. No measured shift was compared for Ga. Measured with Sc alone, in other stacks: −0.05 V for a whole film of its oxide, with fixed charge taken out (Adachi et al., ECS Transactions 11(4), 157, 2007).", "limits": "There is no silicon channel, gate metal or fixed charge, and the layer was put at the interface by hand. The potentials have no explicit long-range electrostatics. PET-MAD's energies favour large dipoles more than r²SCAN's do, so it probably exaggerates differences between layers. The slab's free faces can set its gap. The melt's height is fixed by an assumed volume for each oxide, which the added thickness mostly repeats.", "note": "This is one small glass. Its step scatters from glass to glass by 0.6 to 1.2 V, depending on the layer, so only the mean of many is a prediction. A state's shares are as the DFT code divides it among the atoms, and another division would give other shares.", "zero_of_the_shifts": "The blank only adds HfO₂ to HfO₂, which should shift nothing, yet its vacuum step lies 0.26 ± 0.05 V from that of the stack with no layer, for an unknown cause. So the zero of these shifts is unsure by about that much, and those from the blank were mostly more negative than the measured ones.", "threshold_shift_of_all_cells_V": {"mean": 0.043, "standard_error": 0.068, "cells": 127, "mean_from_the_stack_with_no_layer": 0.308}, "r2SCAN": {"vacuum_step_hafnia_less_silica_eV": -1.416, "slab_gap_eV": 4.006, "highest_filled_state_shares": {"O": 0.94, "Si": 0.0, "Hf": 0.01, "Ga": 0.04, "Sc": 0.0}, "lowest_empty_state_shares": {"O": 0.45, "Si": 0.0, "Hf": 0.47, "Ga": 0.04, "Sc": 0.04}, "threshold_shift_V": 0.034, "largest_force_left_eV_per_angstrom": 0.106, "dopants": {"Ga": {"effective_coordination_number": 3.81, "oxygen_bond_angstrom": 1.845, "share_of_its_oxygens_on_Si": 0.37, "share_of_its_oxygens_on_Hf": 0.58}, "Sc": {"effective_coordination_number": 5.47, "oxygen_bond_angstrom": 2.094, "share_of_its_oxygens_on_Si": 0.17, "share_of_its_oxygens_on_Hf": 0.92}}, "Si_O_Si_bridges": 42, "oxygens_on_one_Si": 12, "O_O_bonds": 0}, "structure_from_the_learned_potentials": {"cell_angstrom": [10.5, 10.5, 29.0], "elements": "O O O O O O O O Si O Si O O O Si O Si O O Si O Si O O Si Si Si O O O Si O O O Si O Si O O O Si O O O O O O O O Si Si Si Si O Si O O O O Si O O Si O Si O Si O O O Si Si Hf O O Hf Hf O O O O Hf O O O O O Hf O Hf O O O O Hf O O Hf O Hf O Hf O O O O O O Hf O O O O Hf Hf Hf O Hf O O Hf O O O Hf O Hf O O O Hf Hf O O Hf O Hf O O O Hf O Hf O Ga Ga O O Ga O Ga O O Sc O O O O Ga O O O Sc Ga", "tags": "00101010110110110010100000011110010101010110100010100010111100111010101121212222121221211112112121121212221122221211212211212212212211211112121111111111111111111111", "positions_angstrom": [[5.346, 7.885, 5.673], [6.791, 5.822, 6.073], [6.175, 0.677, 10.388], [0.037, 2.566, 6.889], [6.633, 6.6, 12.513], [3.437, 4.273, 8.308], [8.822, 5.103, 12.84], [1.665, 0.792, 5.92], [3.697, 8.65, 11.537], [6.644, 3.913, 12.767], [1.586, 2.216, 6.683], [7.489, 5.094, 10.385], [10.256, 8.361, 11.141], [2.336, 8.826, 7.419], [7.178, 10.24, 9.512], [1.857, 3.683, 10.065], [7.77, 0.373, 6.521], [4.191, 5.452, 6.049], [9.896, 8.249, 16.64], [1.474, 7.513, 7.895], [7.033, 1.354, 13.557], [8.383, 5.905, 6.343], [7.542, 0.557, 8.117], [5.347, 9.317, 7.869], [9.937, 8.491, 6.133], [5.214, 8.133, 8.984], [2.143, 9.734, 6.058], [0.72, 3.302, 12.167], [4.444, 8.006, 12.823], [4.153, 7.92, 10.146], [9.748, 9.904, 11.257], [5.153, 6.782, 8.068], [8.458, 3.424, 8.208], [0.277, 1.149, 13.82], [2.932, 2.97, 9.122], [3.871, 10.217, 11.222], [5.375, 6.476, 6.471], [6.571, 9.272, 12.888], [8.534, 5.994, 7.968], [2.168, 8.26, 11.803], [9.028, 3.075, 6.71], [9.0, 2.244, 12.133], [9.935, 4.616, 9.908], [8.937, 9.77, 6.222], [0.947, 5.884, 11.537], [9.098, 7.178, 5.596], [3.725, 9.862, 5.617], [1.899, 6.135, 7.116], [8.648, 10.173, 10.157], [8.52, 4.809, 9.078], [5.957, 7.83, 13.36], [2.922, 4.879, 6.877], [5.168, 9.394, 6.24], [10.449, 7.977, 7.587], [7.589, 10.342, 13.479], [0.84, 8.941, 5.354], [6.638, 8.668, 9.667], [0.358, 0.601, 11.272], [9.03, 10.071, 12.741], [0.047, 1.823, 12.374], [6.382, 10.398, 5.807], [2.355, 1.893, 8.069], [1.076, 7.409, 10.993], [4.091, 2.084, 9.773], [8.5, 4.395, 16.315], [8.192, 1.866, 6.013], [4.684, 1.095, 10.903], [2.261, 3.598, 6.085], [1.548, 7.263, 9.461], [8.988, 4.465, 5.858], [0.686, 4.375, 10.929], [7.37, 5.238, 12.035], [3.972, 2.416, 23.221], [4.893, 2.456, 15.163], [2.683, 4.169, 23.591], [8.027, 8.011, 16.041], [1.306, 4.168, 22.121], [0.184, 9.419, 21.825], [7.964, 5.912, 21.631], [7.958, 9.413, 21.63], [4.259, 5.343, 18.11], [3.968, 9.416, 23.222], [1.654, 9.417, 17.918], [5.437, 5.917, 21.824], [5.122, 7.666, 23.642], [8.854, 1.304, 18.446], [2.71, 9.417, 21.639], [0.166, 0.497, 18.265], [1.614, 7.7, 19.995], [0.173, 4.359, 18.545], [6.43, 1.82, 17.667], [7.928, 7.665, 23.583], [6.818, 0.681, 20.025], [8.163, 3.104, 15.329], [1.305, 7.669, 22.123], [9.544, 6.205, 18.91], [2.677, 0.667, 23.593], [3.008, 9.364, 19.507], [9.713, 9.381, 19.211], [3.974, 5.916, 23.219], [1.475, 6.055, 17.916], [6.557, 4.168, 22.116], [4.024, 0.617, 19.644], [10.369, 7.669, 23.646], [5.124, 4.167, 23.644], [2.68, 7.669, 23.595], [9.203, 3.762, 19.677], [1.878, 4.225, 19.901], [9.217, 9.416, 23.214], [2.714, 5.92, 21.638], [0.186, 2.419, 21.825], [5.433, 9.419, 21.826], [6.537, 4.238, 20.017], [9.219, 2.418, 23.215], [4.274, 3.776, 16.454], [10.361, 9.862, 14.713], [5.12, 0.668, 23.646], [2.597, 2.244, 19.538], [7.927, 0.669, 23.579], [10.367, 0.668, 23.643], [7.641, 5.829, 19.277], [6.985, 7.689, 19.988], [7.93, 4.17, 23.592], [4.086, 7.741, 19.142], [6.55, 0.668, 22.114], [7.96, 2.426, 21.631], [7.749, 9.482, 19.442], [0.189, 5.92, 21.83], [10.371, 4.166, 23.645], [1.478, 0.559, 19.987], [1.303, 0.668, 22.121], [9.218, 5.916, 23.217], [4.505, 1.967, 12.214], [7.617, 4.288, 17.681], [6.553, 7.668, 22.113], [6.103, 7.755, 14.992], [2.923, 6.114, 19.437], [9.105, 8.005, 14.216], [1.726, 9.509, 14.96], [2.712, 2.414, 21.639], [5.086, 6.771, 16.836], [5.434, 2.419, 21.826], [7.567, 2.59, 19.383], [6.986, 6.92, 17.554], [2.768, 9.156, 16.338], [5.51, 2.487, 13.524], [2.553, 4.326, 15.912], [10.059, 0.477, 16.365], [4.89, 0.906, 17.975], [7.423, 9.587, 17.446], [8.221, 3.084, 13.485], [0.978, 2.386, 18.319], [10.065, 4.224, 16.702], [7.959, 0.943, 16.601], [3.795, 2.465, 17.966], [0.86, 6.286, 14.53], [4.192, 9.849, 17.289], [8.008, 10.058, 15.041], [1.875, 5.981, 15.932], [5.355, 5.273, 15.727], [8.408, 5.836, 15.543], [3.199, 7.354, 16.205], [0.207, 7.759, 18.367], [9.646, 6.257, 14.114]]}, "structure_after_r2SCAN": {"cell_angstrom": [10.5, 10.5, 29.0], "elements": "O O O O O O O O Si O Si O O O Si O Si O O Si O Si O O Si Si Si O O O Si O O O Si O Si O O O Si O O O O O O O O Si Si Si Si O Si O O O O Si O O Si O Si O Si O O O Si Si Hf O O Hf Hf O O O O Hf O O O O O Hf O Hf O O O O Hf O O Hf O Hf O Hf O O O O O O Hf O O O O Hf Hf Hf O Hf O O Hf O O O Hf O Hf O O O Hf Hf O O Hf O Hf O O O Hf O Hf O Ga Ga O O Ga O Ga O O Sc O O O O Ga O O O Sc Ga", "tags": "00101010110110110010100000011110010101010110100010100010111100111010101121212222121221211112112121121212221122221211212211212212212211211112121111111111111111111111", "positions_angstrom": [[5.346, 7.885, 5.673], [6.791, 5.822, 6.073], [6.186, 0.68, 10.371], [0.037, 2.566, 6.889], [6.702, 6.644, 12.476], [3.437, 4.273, 8.308], [8.892, 5.132, 12.764], [1.665, 0.792, 5.92], [3.747, 8.656, 11.536], [6.719, 3.934, 12.722], [1.586, 2.216, 6.683], [7.49, 5.107, 10.36], [10.356, 8.428, 11.04], [2.336, 8.826, 7.419], [7.189, 10.238, 9.505], [1.831, 3.691, 10.024], [7.77, 0.373, 6.521], [4.191, 5.452, 6.049], [10.144, 8.366, 16.466], [1.474, 7.513, 7.895], [7.192, 1.392, 13.521], [8.383, 5.905, 6.343], [7.542, 0.557, 8.117], [5.347, 9.317, 7.869], [9.937, 8.491, 6.133], [5.214, 8.133, 8.984], [2.143, 9.734, 6.058], [0.761, 3.366, 12.153], [4.553, 8.106, 12.828], [4.194, 7.878, 10.172], [9.838, 9.962, 11.156], [5.153, 6.782, 8.068], [8.458, 3.424, 8.208], [0.419, 1.19, 13.708], [2.932, 2.97, 9.122], [3.852, 10.208, 11.134], [5.375, 6.476, 6.471], [6.733, 9.327, 12.793], [8.534, 5.994, 7.968], [2.234, 8.222, 11.841], [9.028, 3.075, 6.71], [9.08, 2.263, 12.023], [9.94, 4.651, 9.888], [8.937, 9.77, 6.222], [0.944, 5.919, 11.506], [9.098, 7.178, 5.596], [3.725, 9.862, 5.617], [1.899, 6.135, 7.116], [8.667, 10.184, 10.128], [8.52, 4.809, 9.078], [6.088, 7.917, 13.298], [2.922, 4.879, 6.877], [5.168, 9.394, 6.24], [10.449, 7.977, 7.587], [7.755, 10.387, 13.4], [0.84, 8.941, 5.354], [6.645, 8.67, 9.658], [0.438, 0.668, 11.138], [9.187, 10.117, 12.66], [0.132, 1.859, 12.279], [6.382, 10.398, 5.807], [2.355, 1.893, 8.069], [1.14, 7.435, 10.97], [4.085, 2.12, 9.821], [8.709, 4.458, 16.19], [8.192, 1.866, 6.013], [4.697, 1.08, 10.892], [2.261, 3.598, 6.085], [1.629, 7.268, 9.451], [8.988, 4.465, 5.858], [0.691, 4.411, 10.898], [7.417, 5.272, 12.004], [4.284, 2.528, 23.07], [5.076, 2.478, 15.138], [2.995, 4.281, 23.44], [8.251, 8.072, 15.931], [1.618, 4.28, 21.97], [0.496, 9.53, 21.674], [8.276, 6.023, 21.48], [8.27, 9.525, 21.479], [4.493, 5.437, 17.976], [4.28, 9.528, 23.071], [1.922, 9.547, 17.735], [5.749, 6.029, 21.672], [5.435, 7.778, 23.491], [9.15, 1.479, 18.283], [3.022, 9.528, 21.488], [0.434, 0.636, 18.095], [1.893, 7.824, 19.838], [0.434, 4.481, 18.389], [6.704, 1.888, 17.532], [8.24, 7.776, 23.432], [7.126, 0.783, 19.881], [8.367, 3.161, 15.22], [1.618, 7.781, 21.972], [9.81, 6.356, 18.712], [2.99, 0.778, 23.442], [3.272, 9.479, 19.337], [10.0, 9.516, 19.051], [4.286, 6.028, 23.068], [1.732, 6.165, 17.759], [6.869, 4.279, 21.965], [4.304, 0.713, 19.459], [10.681, 7.78, 23.495], [5.436, 4.278, 23.493], [2.992, 7.781, 23.444], [9.42, 3.968, 19.505], [2.136, 4.347, 19.765], [9.529, 9.528, 23.063], [3.026, 6.032, 21.487], [0.498, 2.53, 21.674], [5.745, 9.53, 21.675], [6.792, 4.339, 19.881], [9.531, 2.529, 23.064], [4.494, 3.914, 16.322], [10.57, 9.878, 14.594], [5.432, 0.779, 23.495], [2.868, 2.362, 19.394], [8.239, 0.781, 23.428], [10.679, 0.779, 23.492], [7.934, 5.91, 19.135], [7.287, 7.787, 19.848], [8.242, 4.281, 23.441], [4.338, 7.853, 18.927], [6.862, 0.78, 21.963], [8.273, 2.537, 21.48], [8.041, 9.579, 19.312], [0.501, 6.031, 21.679], [10.683, 4.277, 23.494], [1.767, 0.666, 19.829], [1.616, 0.78, 21.97], [9.53, 6.027, 23.066], [4.581, 1.859, 12.264], [7.816, 4.37, 17.544], [6.865, 7.78, 21.962], [6.291, 7.883, 14.923], [3.169, 6.222, 19.282], [9.296, 8.039, 14.081], [1.946, 9.565, 14.77], [3.024, 2.526, 21.488], [5.304, 6.897, 16.724], [5.746, 2.53, 21.674], [7.815, 2.697, 19.22], [7.211, 7.003, 17.429], [3.016, 9.277, 16.145], [5.644, 2.482, 13.481], [2.764, 4.427, 15.776], [10.292, 0.536, 16.224], [5.13, 1.022, 17.769], [7.707, 9.668, 17.335], [8.356, 3.149, 13.38], [1.263, 2.515, 18.175], [10.274, 4.292, 16.577], [8.223, 1.023, 16.462], [4.09, 2.61, 17.862], [1.042, 6.325, 14.38], [4.449, 9.969, 17.075], [8.211, 10.09, 14.942], [2.095, 6.088, 15.765], [5.561, 5.401, 15.587], [8.611, 5.9, 15.43], [3.418, 7.458, 16.05], [0.478, 7.894, 18.198], [9.82, 6.291, 13.985]]}, "run_times": ["melt and quench of 2 cells with the learned potential PET-MAD, 64 runs (164 atoms): 2,055 to 5,384 s each on 4 vCPUs (AMD EPYC, Intel Xeon).", "r²SCAN relaxation, 128 runs (164 atoms): 103 to 858 s each on 16 vCPUs (AMD EPYC, Intel Xeon).", "HSE06 single point, 4 runs (164 atoms): 388 to 704 s each on 16 vCPUs (AMD EPYC, Intel Xeon)."]}